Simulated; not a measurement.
{"formula": "Ag2TeO5", "space_group": "Cc", "property": "relaxed structure and formation energy", "method": {"name": "r²SCAN", "program": "dft", "known_error": "On oxides and halides in our tests, it missed measured formation enthalpies by 0.07 eV per atom and volumes by 1% on average. Its competing phases and elements may have used any of our builds. Put on one zero, their energies agreed within 0.13 meV per atom in nine of ten, but about one magnetic run in fifty ended in another state."}, "notes": ["A learned potential took the relaxation's first steps, and DFT finished it. No distortion of lower symmetry was looked for, except any that an order of spins or orbitals brings, so the crystal may be unstable against one.", "The values with spin–orbit coupling rest on a further run, with no atom moved. All the others leave it out.", "The hull is built from a list of measured and predicted phases of these elements, in the same method. Most of those were relaxed by a learned potential and then loosely by DFT, which in a few left the potential's cell as it was.", "In our tests the cohesive energies of 22 transition metals missed by 0.4 eV per atom on average, and a compound carries its elements' errors in proportion.", "A label such as Ag1 counts that element's sites, in the structure's order.", "The formation energy is relative to fcc Ag, trigonal Te and O₂ molecules.", "Our list of phases has no other structure of this formula, so none was compared."], "caution": "Some of these results are doubtful; see the notes after them.", "structure": {"cell": {"a": 11.803, "b": 5.994, "c": 7.275, "beta": 122.44}, "sites": [["Ag", "4a", 0, 0.0515, 0], ["Ag", "4a", 0.18, 0.4307, 0.4738], ["Te", "4a", 0.3613, 0.003, 0.3505], ["O", "4a", 0.0461, 0.3801, 0.0425], ["O", "4a", 0.1825, 0.0998, 0.6638], ["O", "4a", 0.3148, 0.3118, 0.3666], ["O", "4a", 0.3647, 0.1193, 0.0995], ["O", "4a", 0.4353, 0.2642, 0.8248]], "relaxed_in": "r²SCAN", "before_relaxation": {"source": "a calculated one from the Alexandria database", "space_group": "Cc", "cell": {"a": 11.877, "b": 6.112, "c": 7.4, "beta": 121.64}, "sites": [["Ag", "4a", 0, 0.0517, 0], ["Ag", "4a", 0.177, 0.4231, 0.4707], ["Te", "4a", 0.3606, 0.0022, 0.3504], ["O", "4a", 0.0456, 0.3819, 0.0364], ["O", "4a", 0.1822, 0.1038, 0.6688], ["O", "4a", 0.3133, 0.3093, 0.3675], ["O", "4a", 0.3632, 0.1189, 0.0989], ["O", "4a", 0.4362, 0.2637, 0.8252]]}}, "values": {"formation_energy_eV_per_atom": -0.557, "energy_above_hull_meV_per_atom": 41, "cohesive_energy_eV_per_atom": 3.33, "band_gap_eV": 0.57, "gap_is_direct": false, "least_direct_gap_eV": 0.58, "density_g_per_cm3": 6.47, "volume_Å3_per_atom": 13.58, "magnetic_order": "none", "formation_energy_with_spin_orbit_eV_per_atom": -0.549, "band_gap_with_spin_orbit_eV": 0.55, "least_direct_gap_with_spin_orbit_eV": 0.58, "dimensions_of_bonding": 3, "is_polar": true, "nearest_neighbours_Å": {"Te–O": 1.88, "Ag–O": 2.02}, "neighbours": {"Ag1": "4 O (1 at 2.02 and 3 at 2.03 Å) [AgO₄, with angles of 79 to 173°]", "Ag2": "7 O at 2.21 to 2.89 Å [1 more O at 3.28 Å]", "Te": "6 O at 1.88 to 1.98 Å [TeO₆ octahedron, angles 82 to 100°]", "O1 and O3": "1 Te at 1.95 to 1.98 Å and 3 Ag (2 at 2.02 to 2.23 and 1 at 2.67 to 2.86 Å)", "O2": "1 Te at 1.90 Å and 2 Ag at 2.03 and 2.41 Å", "O4": "2 Te at 1.93 and 1.98 Å (137° apart)", "O5": "1 Te at 1.88 Å and 3 Ag (1 at 2.03, 1 at 2.74 and 1 at 2.89 Å)"}, "shortest_distances_of_other_pairs_Å": {"Ag–Ag": 3.65}, "lowest_mixture_of_other_formulas": [{"formula": "Ag2TeO4", "space_group": "C2/c", "share_of_atoms": 0.875, "formation_energy_eV_per_atom": -0.679, "structure_is_from": "the Materials Project"}, {"formula": "O2", "space_group": "C2/m", "share_of_atoms": 0.125, "formation_energy_eV_per_atom": -0.028, "structure_is_from": "the Materials Project"}], "energy_above_that_mixture_meV_per_atom": 41}, "notes_on_the_results": {"notes": ["With a gap as narrow as this crystal's, r²SCAN can put the wrong valley lowest, as it does in Ge.", "Through its 4 O, Ag1 shares edges with 2 Ag and 1 Te, and corners with 3 Ag (Ag–O–Ag 103 to 129°) and 2 Te. Through its 7 O, Ag2 shares edges with 4 Ag and 2 Te, and corners with 5 Ag and 3 Te. Through its 6 O, Te shares edges with 3 Ag, and corners with 5 Ag and 2 Te (Te–O–Te 137°).", "The relaxed crystal is itself among the listed phases, one from Alexandria.", "No lower state came from starting with parallel or opposed spins.", "The band gap is indirect, from a point near k = (0.04, 0.13, 0.12) to Γ. At their nearest, the two edges' k-points lie 0.19 Å⁻¹ apart. The least direct gap lies at Γ. Here k is in the reciprocal axes of the conventional cell.", "At its size, the gap in r²SCAN is typically 20 to 40% too narrow, by our tests, and can be under half the real one."]}, "run_times": {"relaxation_and_ground_state": ["The learned potential PET-MAD, first guess at the structure, which DFT may not use (16 atoms): 17 s on 4 vCPUs (AMD EPYC).", "r²SCAN single point, 4 runs (16 atoms): from 14 s (60 k-points, light settings) to 26 s (60 k-points, spin-polarised, light settings) on 4 vCPUs (AMD EPYC), summing to 86 s.", "r²SCAN single point, 2 runs (16 atoms): 13 s (192 k-points) and 22 s (240 k-points) on 16 vCPUs (AMD EPYC).", "r²SCAN relaxation (16 atoms, 100 k-points, 8 steps): 22 s on 16 vCPUs (AMD EPYC).", "r²SCAN single point with band energies, 2 runs (16 atoms, 120 k-points): 14 s (bands at 24 k-points) and 31 s (bands at 186 k-points) on 16 vCPUs (AMD EPYC).", "r²SCAN+SOC single point with band energies (16 atoms, 60 k-points, bands at 13 k-points): 27 s on 16 vCPUs (AMD EPYC).", "Together these used 41 vCPU-minutes."]}}